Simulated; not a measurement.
{"property": "XPS core-level shifts at a defect", "host": "bixbyite In₂O₃", "formula": "In2O3", "space_group": "Ia-3", "defect": "As on a site of In", "symbol": "As_In(+2)", "charge": 2, "series": ["Core-level shifts of the host's atoms around a guest on a site of In in bixbyite In₂O₃"], "method": "Every value is calculated by DFT, and not measured, in the plane-wave PAW program VASP 6.6.1. The cell has 160 sites, on a lattice from r²SCAN in our DFT code, with one mean-value k-point, a cutoff of 410 eV and the PAW files As_GW, In_d and O. The start is the lowest state of this charge in an earlier search of many sites, shapes and spins, in r²SCAN and HSE06. Its relaxation is in the meta-GGA r²SCAN, as a closed shell. That state's bonds, charges and core levels are used to choose at most three atoms, within 5.5 Å of the defect. On that structure, r²SCAN, the screened hybrid HSE06 and the GGA PBEsol give each one's binding energy as the difference of two total energies (ΔSCF), without and with a whole core hole. Its electron leaves the cell, the valence electrons relax, and the atoms and the other core electrons are held. The hole has no spin, and there is no spin–orbit coupling. Such an energy holds a constant of the PAW file, so only its shift is given, from a reference in the same supercell. Our own code aligns each cell with the perfect one by its far atoms' core levels, and takes out the potential of a charged defect's images, as Kumagai and Oba's point charges (Phys. Rev. B 89, 195205) in the crystal's calculated static permittivity. Bader charges are from critic2, with the smooth valence density summed in the whole density's basins, so they can differ from all-electron ones. The warm-ups start from neutral atoms' density, which in a charged cell draws a harmless warning from VASP's mixer (BRMIX).", "definitions": "A positive shift is to a higher binding energy. It's that between two peaks of one sample, with one Fermi level, in the limit of few defects. A defect that moves the Fermi level also moves all the peaks together, which isn't counted. A charged defect's own potential is counted, with no screening by free carriers or by a nearby defect of the other sign. The initial-state part is from the Kohn–Sham core level in the ground state, and the screening part is the rest, which is negative where the electrons screen the hole better than at the reference. The final state is the one that an SCF with a closed shell reached, and there are no satellites, widths or intensities. Few atoms lie beside a dilute defect, so a shift doesn't show that its peak could be seen. A small v is a vacancy.", "lab_check": "This method missed its lab check, whose mark was a mean miss of 25%. On 36 shifts of a host's atom with one or two known bonds changed, r²SCAN's mean miss was 0.63 eV, or 56% of the measured shifts' mean size (59% in HSE06 and 52% in PBEsol). Of the 34 that were measured at 0.3 eV or more, it gave 33 the right sign and 1 almost no shift, but it gave the smaller shift of Si–H in silicon the wrong sign. All are lines of O, C, Si, Ge or As, so no metal's line was checked, and none was measured at a lone defect in a bulk crystal. They are of the same bond at a surface, at an interface or in a film, where its strain, screening and charge differ. Our shift was too large in 13 of the 14 where our defect was charged (mostly O–H), and too small in 15 of the 22 where it was neutral. On 6 shifts between two forms of a guest, mostly in heavily doped or implanted samples, r²SCAN's mean miss was 2.55 eV (89%), with every sign right. Most of that miss is from two shifts in SiO₂ between forms of opposite charge, which it made about 2.5 times too large.", "known_error": "In our tests in r²SCAN, a cell about twice as large moved 35 shifts at 16 charged defects by a mean 0.02 eV (1.5% of their mean size) and at most 0.08, and 12 shifts at 6 neutral ones by a mean 0.04 eV (6%) and at most 0.15, at a deep defect in silicon. A cutoff of 600 eV with harder PAW files for the light elements moved 20 shifts by a mean 0.01 eV (0.7%). Like atoms' core levels in the perfect cells differ by up to 0.04 eV, and mostly by under 0.01, so a shift of under 0.1 eV means little. Searching 47 defects again, with three times the random moves, found a state that was over 0.1 eV lower at 5 of their 154 stable charges (3%), all in oxides.", "notes": ["As's own line isn't given, as this defect is the reference for As's other forms in this crystal."], "lines": [{"line": "O 1s", "atom": "O4", "which": "the O whose bonds the defect changes most, or one of several such, which is on or near a site of its own, 1.9 Å from the nearest part of the defect", "neighbours_in_r²SCAN": "1 As at 1.88 Å and 3 In at 2.25 to 2.35 Å", "Bader_charge_in_r²SCAN_e": -1.23, "against": "the line of O in the perfect crystal", "shift_eV": {"r²SCAN": 1.26, "HSE06": 1.28, "PBEsol": 1.17}, "agreement_between_methods": "The three methods agree on the sign. They span 0.11 eV, or 9% of their mean size.", "parts_in_r²SCAN_eV": {"initial_state": 1.27, "screening": -0.01}, "alignment_and_images_included_in_r²SCAN_eV": 0.51, "reference_sites_in_r²SCAN": [{"neighbours": "4 In at 2.13 to 2.23 Å", "Bader_charge_e": -1.29}]}, {"line": "In 3d", "atom": "In9", "which": "of the In at and around the defect, the one with the largest initial-state shift, which is on or near a site of its own, 3.3 Å from the nearest part of the defect", "neighbours_in_r²SCAN": "6 O at 2.10 to 2.35 Å", "Bader_charge_in_r²SCAN_e": 1.92, "against": "the line of In on the same kind of site in the perfect crystal", "shift_eV": {"r²SCAN": 0.85, "HSE06": 0.87, "PBEsol": 0.81}, "shift_from_the_mean_line_of_all_its_sites_eV": {"r²SCAN": 0.86, "HSE06": 0.89, "PBEsol": 0.82}, "agreement_between_methods": "The three methods agree on the sign. They span 0.06 eV, or 7% of their mean size.", "parts_in_r²SCAN_eV": {"initial_state": 0.86, "screening": -0.01}, "alignment_and_images_included_in_r²SCAN_eV": 0.49, "reference_sites_in_r²SCAN": [{"share": 0.25, "neighbours": "6 O at 2.18 Å", "Bader_charge_e": 1.94, "shift_from_the_mean_eV": -0.04}, {"is_this_atom's": true, "share": 0.75, "neighbours": "6 O at 2.13 to 2.23 Å", "Bader_charge_e": 1.93, "shift_from_the_mean_eV": 0.01}]}], "structure_in_r²SCAN": {"shape": "One As lies on a 6-fold site of In, with 6 O at 1.88 to 1.89 Å. The site of In that holds As is of kind 1 of 2, which has 6 O at 2.18 Å in the perfect crystal.", "largest_force_eV_per_Å": 0.02, "triplet_above_the_closed_shell_at_this_structure_and_k_point_eV": 2.21, "nearest_and_most_shifted_atoms": {"columns": "atom, x, y and z (Å from the defect's middle), Bader charge (e), and initial-state shift (eV; In 3d and O 1s) from its own site in the perfect crystal, or for one of the defect's own atoms from its reference", "rows": ["As1 0.000 0.000 0.000 +2.64 –", "O2 1.225 -0.735 -1.229 -1.23 +1.27", "O3 1.229 1.225 0.736 -1.23 +1.27", "O4 -1.225 0.735 1.230 -1.23 +1.27", "O5 -1.229 -1.225 -0.736 -1.23 +1.27", "O6 0.735 -1.229 1.225 -1.23 +1.27", "O7 -0.736 1.230 -1.225 -1.23 +1.27", "In8 2.527 -2.165 0.022 +1.92 +0.86", "In9 -2.527 2.165 -0.022 +1.92 +0.86", "In10 -0.022 2.527 2.165 +1.92 +0.86", "In11 -2.165 -0.022 -2.527 +1.92 +0.86", "In12 0.022 -2.527 -2.165 +1.92 +0.86", "In13 2.165 0.022 2.528 +1.92 +0.86", "In14 -2.890 -0.051 2.528 +1.93 +0.71", "In15 0.051 2.528 -2.890 +1.93 +0.71", "In16 2.529 2.890 -0.051 +1.93 +0.71"]}, "primitive_cell_Å": ["5.0785 5.0785 5.0785", "5.0785 -5.0785 -5.0785", "-5.0785 5.0785 -5.0785"], "supercell_matrix": [[-1, 1, 0], [-1, -1, -2], [-1, -2, -1]], "nearest_image_Å": 14.4}, "run_times": ["r²SCAN relaxation in VASP, with core levels and a triplet's single point (160 atoms): 750 s on 16 vCPUs (Intel Xeon).", "r²SCAN relaxation of the perfect cell in VASP, with core levels and Bader charges (160 atoms): 545 s on 16 vCPUs (AMD EPYC).", "r²SCAN single point in VASP, and its Bader charges in critic2, 2 runs (160 atoms): 415 to 965 s each on 16 vCPUs (AMD EPYC, Intel Xeon).", "r²SCAN single points without a core hole and with each, in VASP, from a semilocal warm-up, 3 runs (160 atoms): 974 to 2,514 s each on 16 vCPUs (AMD EPYC, Intel Xeon).", "HSE06 single point without a core hole, in VASP, from a semilocal warm-up, 2 runs (160 atoms): 1,614 to 3,739 s each on 16 vCPUs (Intel Xeon).", "HSE06 single point with a core hole, in VASP, from a semilocal warm-up, 5 runs (160 atoms): 1,408 to 3,740 s each on 16 vCPUs (AMD EPYC, Intel Xeon).", "PBEsol single points without a core hole and with each, in VASP, from a semilocal warm-up, 3 runs (160 atoms): 446 to 1,126 s each on 16 vCPUs (AMD EPYC, Intel Xeon).", "PBEsol single point without a core hole, in VASP, from a semilocal warm-up (160 atoms): 215 s on 16 vCPUs (AMD EPYC)."]}